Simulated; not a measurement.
{"formula": "Sr6PtZn", "space_group": "P-31c", "property": "electric field gradients and quadrupole couplings", "method": {"name": "r²SCAN", "program": "dft", "known_error": "In our tests on 74 crystals, 83 quadrupole couplings of various elements lay typically 10% from the measured ones, and within 25% four times in five, though small ones can be far off."}, "notes": ["Spin–orbit coupling is left out, which can move the gradients at and beside Pt. In our tests it moved some heavy elements' by next to nothing, and Bi's in Bi₂Se₃ by over half."], "caution": "Some of these results are doubtful; see the notes after them.", "values": {"sites": null}, "structure": {"cell": {"a": 7.595, "c": 14.477}, "sites": [["Sr", "12i", 0.0031, 0.3226, 0.6206], ["Pt", "2b", 0, 0, 0], ["Zn", "2c", "1/3", "2/3", 0.25]], "relaxed_in": "r²SCAN", "starting_structure": "a calculated one from the Alexandria database"}, "ground_state": {"method": "r²SCAN", "program": "dft", "energy_above_hull_meV_per_atom": 42, "magnetic_order": "none"}, "notes_on_the_results": {"notes": ["The gradients are for atoms at rest. Vzz is the tensor's principal value of largest size, in 10²¹ V/m², and η its asymmetry. None is given as a value, since a gradient at Pt didn't settle.", "The gradient at Pt didn't settle, since its Vzz of about +0.73 changes by 0.18 on a coarser mesh of k-points.", "Vzz at other sites: Sr −5.10, Zn +0.31.", "At another element's site that isn't called unsure, a coarser mesh of k-points may change the gradient by up to a quarter, or by 0.04 × 10²¹ V/m² where it is small."]}, "run_times": {"this_property": ["r²SCAN single point with electric field gradients, 2 runs (16 atoms, 800 eV cutoff): 50 s (196 k-points) and 76 s (324 k-points) on 16 vCPUs (Intel Xeon)."]}}